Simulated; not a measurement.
{"material": "Hf0.5Zr0.5O2 with Ge on 6.25% of the cation sites, as a (001) film at -1% biaxial strain", "series": ["Hf0.5Zr0.5O2 with 2 X on cation sites, in a cell of 32 formula units, as a (001) film at -1% strain: the element X changes", "Hf0.5Zr0.5O2 with 2 Ge on cation sites, in a cell of 32 formula units, as a (001) film: the strain changes", "Fluorite oxides with 2 Ge on cation sites, in a cell of 32 formula units, as a (001) film at -1% strain: the host changes"], "method": "Plane-wave PAW DFT in our DFT code, with static nuclei, in a neutral periodic cell of 32 formula units, Hf15Zr15Ge2O64. Structures were searched with the learned potential PET-MAD, which also proposed the steps, and relaxed on r²SCAN+rVV10's forces at the k-point (¼, ¼, ¼). Values in r²SCAN, PBEsol and LDA are each relaxed again in that functional, on its own lattice, and HSE06's are single points on the r²SCAN+rVV10 structures. Energies, gaps and charges are taken on four k-points that include Γ, after a search for lower electronic states, which also tries spin in the main method, and in the others if the gap is narrow. A gap is between the last filled and the first empty level there, a defect's included. The smooth cutoff is centred at 570 eV, or 510 eV in HSE06. The film is a bulk cell with no surfaces, whose plane is held at this strain from the same composition's stress-free polar phase (positive is tensile). It can stretch and shear out of that plane. The polar phase's long axis is a, its polar and spacer layers alternate along b, and its polar axis is c. Space groups are those of the pure oxides. The starting state was tested for a plateau by relaxing its atoms further, towards 0.001 eV/Å, and then its cell if they moved, and any fall of over 0.5 meV per formula unit was kept. The reversed states and any minimum on a route weren't tested so. The cations are in one fixed quasi-random arrangement. Coordinations are Hoppe's effective ones, with their weighted bond lengths. The dopants' and vacancies' sites aren't searched again in the reversed state, so it can differ in energy. Uniform reversal is a climbing elastic band on which the rows of anions along c are held in step, as is the ions' net shift along a and b. The atoms are otherwise free. A barrier is its top over the starting state. That top wasn't tested for a second unstable direction, so a lower way may lie beside it. The polarisation is half the charge that a reversal moves along c, by Berry phases. Those phases, and the images' and the reversed state's energies, are at (¼, ¼, ¼). The steepest slope is the field along c at which the band's own path would run downhill throughout. Nothing is relaxed in a field, so it only estimates the intrinsic coercive field. Real films switch by nuclei and moving walls, at lower fields. The free path holds no atoms, and its barrier depends on the cell's size. It was searched with PET-MAD, on which its way between the saddles rests. The other methods have only the saddle that is highest in the main one.", "known_errors": ["The checks against measurements give mean differences, for r²SCAN+rVV10 unless another method is named. Our marks were set beforehand. A value's is in brackets, and changes between compositions or stresses have to be within 50% of their size, with 80% going the right way.", "The polarisation by the tetragonal route, against spontaneous ones inferred from Y-doped HfO2 films: 12% off on 3 values (mark 20%). This met our marks.", "That polarisation, against √3 times the remanent one of (111) HfO2 films with Ce, Y or Zr: 2.1 times as large on 5 values (mark 20%); the changes are 46% off; 2 of 2 go the right way. This missed our marks. A remanent value counts only the part of a film that is polar and switches.", "The steepest slope of a uniform reversal's energy against its polarisation, on the route where it's least, against the coercive fields along c of (111) HfO2 films with Ce, Y or Zr: 7.7 times as large on 5 values (mark 50%). This missed our marks. Films switch by nuclei and moving walls.", "Barriers have no measured values. Other dopants weren't checked, nor the effects of vacancies or strain.", "VASP's r²SCAN+rVV10 differs by 4% on 22 barriers (of 74 meV per formula unit on average).", "In undoped crystals, on 24 barriers (of 106 meV per formula unit on average), the differences from the RPA are 5% for r²SCAN+rVV10, 7% for r²SCAN, 5% for PBEsol, 9% for LDA and 12% for HSE06.", "The free path is searched twice, the second time harder, and the lower sound one is kept. ", "Our DFT code warns that the Berry phases' mesh is coarse, but 2×2×4 k-points changed 15 polarisations by 0.3% at most.", "Another quasi-random arrangement of the dopants changed 48 uniform barriers by 11% on average, and 37 meV per formula unit at most."], "starting_state": {"r²SCAN+rVV10": {"a_b_c_A": [5.225, 4.968, 5.081], "angles_deg": [90.6, 90.0, 90.0], "volume_per_cation_site_A3": 32.97, "by_element": {"Ge": {"coordination": 5.7, "bond_A": 1.924, "bader_charge_e": 2.52}, "Hf": {"coordination": 6.6, "bond_A": 2.116, "bader_charge_e": 2.73}, "Zr": {"coordination": 6.6, "bond_A": 2.133, "bader_charge_e": 2.69}, "O": {"coordination": 3.3, "bond_A": 2.106, "bader_charge_e": -1.35}}, "mean_anion_shifts_from_fluorite_A": {"tetragonal_along_a": 0.372, "polar_along_c": 0.253, "antipolar_along_c": 0.278}, "mean_stress_in_the_plane_GPa": -4.3}, "gap_eV": {"r²SCAN+rVV10": 4.36, "HSE06": 5.51}}, "uniform_reversal": {"by the tetragonal structure": {"motion": "The threefold oxygens go back through their fluorite sites, and the same layers end polar.", "barrier_meV_per_formula_unit": {"r²SCAN+rVV10": 39.1, "r²SCAN": 37.5, "PBEsol": 37.6, "HSE06": 33.6}, "polarisation_uC_per_cm2": {"r²SCAN+rVV10": 48.8, "r²SCAN": 46.4, "PBEsol": 49.8, "LDA": 52.4}, "steepest_slope_as_a_field_there_and_back_MV_per_cm": {"r²SCAN+rVV10": [8.7, 10.5], "r²SCAN": [8.3, 10.3], "PBEsol": [8.8, 10.2], "LDA": [10.0, 10.0]}, "reversed_state's_energy_meV_per_formula_unit": {"r²SCAN+rVV10": 10.2, "r²SCAN": 10.4, "PBEsol": 9.1, "LDA": 9.5}, "r²SCAN+rVV10": {"tetragonal_minimum": "yes", "anions'_mean_travel_against_the_cations_A": 0.511, "effective_charge_of_an_anion_over_that_travel_e": -1.97, "images": {"charge_switched_uC_per_cm2": [0.0, 6.5, 13.7, 22.5, 30.8, 40.3, 47.8, 57.8, 67.9, 77.0, 85.2, 91.9, 97.7], "energy_meV_per_formula_unit": [0.0, 6.3, 18.8, 25.4, 20.6, 10.4, 6.4, 14.4, 31.5, 39.4, 31.6, 17.4, 10.2], "largest_force_left_eV_per_A": 0.04}}, "top": {"r²SCAN+rVV10": {"a_b_c_A": [5.225, 4.968, 5.093], "angles_deg": [89.9, 89.7, 90.0], "volume_per_cation_site_A3": 33.05, "by_element": {"Ge": {"coordination": 4.1, "bond_A": 1.825, "bader_charge_e": 2.5}, "Hf": {"coordination": 6.3, "bond_A": 2.107, "bader_charge_e": 2.73}, "Zr": {"coordination": 6.3, "bond_A": 2.121, "bader_charge_e": 2.69}, "O": {"coordination": 3.0, "bond_A": 2.086, "bader_charge_e": -1.35}}, "mean_anion_shifts_from_fluorite_A": {"tetragonal_along_a": 0.337, "polar_along_c": -0.144, "antipolar_along_c": -0.127}, "mean_stress_in_the_plane_GPa": -5.5}, "gap_eV": {"r²SCAN+rVV10": 4.57, "HSE06": 5.72}}}, "with the layers changing roles": {"motion": "The spacer layers turn polar as the polar ones turn into spacers. Halfway is the Pbcn structure, or the tetragonal one where the antipolar shift vanishes.", "barrier_meV_per_formula_unit": {"r²SCAN+rVV10": 36.5, "r²SCAN": 35.2, "PBEsol": 35.8, "LDA": 33.5, "HSE06": 33.9}, "polarisation_uC_per_cm2": {"r²SCAN+rVV10": 48.2, "r²SCAN": 45.7, "PBEsol": 49.3, "LDA": 51.8}, "steepest_slope_as_a_field_there_and_back_MV_per_cm": {"r²SCAN+rVV10": [10.5, 10.1], "r²SCAN": [10.1, 9.4], "PBEsol": [10.2, 9.8], "LDA": [10.2, 9.8]}, "reversed_state's_energy_meV_per_formula_unit": {"r²SCAN+rVV10": 0.3, "r²SCAN": 0.1, "PBEsol": 0.1, "LDA": 0.3}, "antipolar_shift_near_halfway_A": {"r²SCAN+rVV10": 0.02, "r²SCAN": 0.01, "PBEsol": 0.02, "LDA": 0.02}, "r²SCAN+rVV10": {"anions'_mean_travel_against_the_cations_A": 0.504, "effective_charge_of_an_anion_over_that_travel_e": -1.97, "images": {"charge_switched_uC_per_cm2": [0.0, 7.8, 16.8, 27.3, 32.7, 38.0, 44.3, 54.1, 61.6, 68.6, 79.0, 88.1, 96.4], "energy_meV_per_formula_unit": [0.0, 9.2, 27.6, 36.3, 34.6, 31.0, 27.1, 28.2, 33.7, 36.5, 28.1, 10.1, 0.3], "largest_force_left_eV_per_A": 0.03}}, "top": {"r²SCAN+rVV10": {"a_b_c_A": [5.225, 4.968, 5.081], "angles_deg": [90.6, 89.0, 90.0], "volume_per_cation_site_A3": 32.96, "by_element": {"Ge": {"coordination": 4.8, "bond_A": 1.875, "bader_charge_e": 2.52}, "Hf": {"coordination": 6.2, "bond_A": 2.104, "bader_charge_e": 2.73}, "Zr": {"coordination": 6.3, "bond_A": 2.126, "bader_charge_e": 2.69}, "O": {"coordination": 3.0, "bond_A": 2.092, "bader_charge_e": -1.35}}, "mean_anion_shifts_from_fluorite_A": {"tetragonal_along_a": 0.324, "polar_along_c": -0.099, "antipolar_along_c": 0.103}, "mean_stress_in_the_plane_GPa": -5.1}, "gap_eV": {"r²SCAN+rVV10": 4.6, "HSE06": 5.75}}}, "across the cation planes": {"motion": "The threefold oxygens go on through a plane of cations, by the Pbcm structure. That moves charge the opposite way to the other two routes.", "barrier_meV_per_formula_unit": {"r²SCAN+rVV10": 151.0, "r²SCAN": 168.5, "PBEsol": 150.8, "LDA": 143.7, "HSE06": 185.4}, "polarisation_uC_per_cm2": {"r²SCAN+rVV10": 75.5, "r²SCAN": 77.2, "PBEsol": 74.7, "LDA": 74.3}, "steepest_slope_as_a_field_there_and_back_MV_per_cm": {"r²SCAN+rVV10": [16.8, 17.2], "r²SCAN": [18.1, 18.5], "PBEsol": [16.3, 16.5], "LDA": [16.0, 16.3]}, "reversed_state's_energy_meV_per_formula_unit": {"r²SCAN+rVV10": 1.6, "r²SCAN": 1.1, "PBEsol": 1.1, "LDA": 1.6}, "r²SCAN+rVV10": {"anions'_mean_travel_against_the_cations_A": 0.768, "effective_charge_of_an_anion_over_that_travel_e": -2.02, "images": {"charge_switched_uC_per_cm2": [0.0, 7.6, 19.1, 34.5, 53.8, 75.4, 96.6, 115.7, 131.4, 143.0, 151.0], "energy_meV_per_formula_unit": [0.0, 8.8, 44.7, 86.6, 129.1, 151.0, 130.1, 89.6, 47.1, 10.6, 1.6], "largest_force_left_eV_per_A": 0.03}}, "top": {"r²SCAN+rVV10": {"a_b_c_A": [5.225, 4.968, 4.974], "angles_deg": [90.2, 90.0, 90.0], "volume_per_cation_site_A3": 32.28, "by_element": {"Ge": {"coordination": 5.6, "bond_A": 1.941, "bader_charge_e": 2.49}, "Hf": {"coordination": 6.2, "bond_A": 2.113, "bader_charge_e": 2.72}, "Zr": {"coordination": 6.2, "bond_A": 2.126, "bader_charge_e": 2.68}, "O": {"coordination": 3.0, "bond_A": 2.091, "bader_charge_e": -1.34}}, "mean_anion_shifts_from_fluorite_A": {"tetragonal_along_a": 0.365, "polar_along_c": 0.623, "antipolar_along_c": 0.623}, "mean_stress_in_the_plane_GPa": -0.9}, "gap_eV": {"r²SCAN+rVV10": 4.16, "HSE06": 5.28}}}}, "easiest_uniform_route": {"r²SCAN+rVV10": "with the layers changing roles", "r²SCAN": "with the layers changing roles", "PBEsol": "with the layers changing roles or by the tetragonal structure (within 2 meV)", "LDA": "with the layers changing roles", "HSE06": "by the tetragonal structure or with the layers changing roles (within 2 meV)"}, "lowest_free_path_found": {"search": "PET-MAD relaxed 14 paths, towards 3 reversed states. The one that was kept, by its r²SCAN+rVV10 top, began as the route with the layers changing roles, taken as a moving front. It has 2 high summits in PET-MAD, of which r²SCAN+rVV10 refined 1.", "barrier_meV_per_formula_unit": {"r²SCAN+rVV10": 19.4, "r²SCAN": 18.7, "PBEsol": 20.5, "LDA": 17.8, "HSE06": 16.1}, "r²SCAN+rVV10": {"barrier_eV_per_cell": 0.62, "barrier_over_the_lowest_uniform_one": 0.53, "rows_of_oxygen_at_the_top": {"under a fifth of the way": 2, "on their way": 6, "over four fifths of the way": 8}}, "top": {"r²SCAN+rVV10": {"a_b_c_A": [5.225, 4.968, 5.096], "angles_deg": [90.4, 89.2, 90.0], "volume_per_cation_site_A3": 33.06, "by_element": {"Ge": {"coordination": 4.7, "bond_A": 1.843, "bader_charge_e": 2.52}, "Hf": {"coordination": 6.3, "bond_A": 2.109, "bader_charge_e": 2.73}, "Zr": {"coordination": 6.4, "bond_A": 2.13, "bader_charge_e": 2.69}, "O": {"coordination": 3.0, "bond_A": 2.091, "bader_charge_e": -1.35}}, "mean_anion_shifts_from_fluorite_A": {"tetragonal_along_a": 0.328, "polar_along_c": -0.115, "antipolar_along_c": 0.115}, "mean_stress_in_the_plane_GPa": -4.3}, "gap_eV": {"r²SCAN+rVV10": 4.53, "HSE06": 5.69}}}, "changes": {"from": "Hf0.5Zr0.5O2 with Ge on 6.25% of the cation sites, as a (001) film at 0% biaxial strain", "the barrier to uniform reversal by the tetragonal structure, in meV per formula unit": {"r²SCAN+rVV10": 4.5, "r²SCAN": 5.4, "PBEsol": 2.1, "LDA": 0.2, "HSE06": 3.8, "methods_agree_on_the_sign": "too close to tell"}, "the barrier to uniform reversal with the layers changing roles, in meV per formula unit": {"r²SCAN+rVV10": 4.7, "PBEsol": 3.8, "LDA": 1.7, "HSE06": 4.1, "methods_agree_on_the_sign": "too close to tell among these, but there is no value in r²SCAN", "note": "The other case's record lists a doubt on this."}, "the barrier to uniform reversal across the cation planes, in meV per formula unit": {"r²SCAN+rVV10": -13.8, "r²SCAN": -17.3, "PBEsol": -12.1, "LDA": -8.9, "HSE06": -17.9, "methods_agree_on_the_sign": "yes"}, "the barrier on the lowest free path found, in meV per formula unit": {"r²SCAN+rVV10": -0.1, "r²SCAN": 0.9, "PBEsol": 0.1, "LDA": -1.4, "HSE06": 0.4, "methods_agree_on_the_sign": "too close to tell"}, "the polarisation that reverses by the tetragonal structure, in μC/cm²": {"r²SCAN+rVV10": 4.0, "r²SCAN": 4.4, "PBEsol": 3.8, "LDA": 3.3, "methods_agree_on_the_sign": "yes"}, "the polarisation that reverses across the cation planes, in μC/cm²": {"r²SCAN+rVV10": -1.6, "r²SCAN": -2.0, "PBEsol": -1.4, "LDA": -0.8, "methods_agree_on_the_sign": "yes"}}, "r²SCAN+rVV10_structure_at_the_top_with_the_layers_changing_roles": {"cell_A": [[10.45, 0.0, 0.0], [0.0, 9.935, 0.0], [0.181, -0.111, 10.16]], "fractional_positions": {"Ge": "0.0166 0.9975 0.0151; 0.2261 0.5129 0.2753", "Hf": "0.0137 0.9956 0.5267; 0.9922 0.2535 0.7741; 0.0111 0.4956 0.5220; 0.9869 0.7524 0.2695; 0.2622 0.2582 0.5202; 0.2577 0.7496 0.5182; 0.5019 0.2491 0.2784; 0.4885 0.2578 0.7778; 0.5045 0.5041 0.0294; 0.5138 0.4903 0.5260; 0.4980 0.7435 0.2754; 0.7403 0.0047 0.7715; 0.7440 0.2499 0.0170; 0.7652 0.2532 0.5236; 0.7466 0.7554 0.0214", "Zr": "0.9906 0.2370 0.2576; 0.0052 0.4942 0.0218; 0.9956 0.7599 0.7801; 0.2368 0.0033 0.2732; 0.2480 0.0021 0.7709; 0.2565 0.2691 0.0359; 0.2422 0.4986 0.7724; 0.2556 0.7562 0.0219; 0.4994 0.0010 0.0262; 0.5048 0.9933 0.5228; 0.4940 0.7517 0.7701; 0.7424 0.9926 0.2714; 0.7505 0.4965 0.2698; 0.7454 0.5005 0.7739; 0.7632 0.7573 0.5286", "O": "0.1523 0.1225 0.1299; 0.0904 0.1204 0.3824; 0.1640 0.1113 0.6254; 0.0753 0.1045 0.8812; 0.0984 0.3724 0.1471; 0.1698 0.3852 0.3921; 0.1062 0.3626 0.6416; 0.1431 0.3644 0.8940; 0.1621 0.6194 0.1422; 0.0880 0.6143 0.3755; 0.1634 0.6081 0.6249; 0.0923 0.6178 0.8854; 0.0838 0.8800 0.1370; 0.1462 0.8672 0.3939; 0.1084 0.8642 0.6457; 0.1491 0.8722 0.8964; 0.4064 0.1565 0.1277; 0.3433 0.1264 0.3830; 0.4111 0.1350 0.6353; 0.3326 0.1456 0.8822; 0.3395 0.4132 0.1643; 0.4148 0.3611 0.4147; 0.3575 0.3812 0.6526; 0.3937 0.3882 0.9053; 0.4155 0.6602 0.1166; 0.3335 0.6208 0.3678; 0.4114 0.6357 0.6236; 0.3392 0.6397 0.8763; 0.3425 0.8991 0.1393; 0.3968 0.8678 0.3979; 0.3544 0.8788 0.6441; 0.3983 0.8867 0.8926; 0.6546 0.1159 0.1324; 0.5889 0.1043 0.3772; 0.6637 0.1110 0.6231; 0.5869 0.1209 0.8821; 0.5969 0.3710 0.1472; 0.6590 0.3618 0.3954; 0.6089 0.3651 0.6503; 0.6422 0.3750 0.8991; 0.6574 0.6139 0.1311; 0.5878 0.6008 0.3748; 0.6617 0.6138 0.6291; 0.5915 0.6199 0.8833; 0.5932 0.8712 0.1472; 0.6474 0.8585 0.3967; 0.6072 0.8698 0.6482; 0.6481 0.8765 0.8982; 0.9090 0.1026 0.1179; 0.8386 0.1374 0.3728; 0.9143 0.1396 0.6261; 0.8305 0.1528 0.8662; 0.8488 0.3589 0.1454; 0.9104 0.3786 0.3925; 0.8588 0.3860 0.6449; 0.8935 0.3906 0.8934; 0.9044 0.6167 0.1383; 0.8401 0.6369 0.3823; 0.9160 0.6407 0.6299; 0.8404 0.6486 0.8771; 0.8362 0.8512 0.1639; 0.8994 0.8854 0.4007; 0.8599 0.8870 0.6551; 0.9038 0.8965 0.9155"}}, "run_times": ["tighter r²SCAN+rVV10 relaxations of the phases in our DFT code, 6 runs (96 atoms): 62 to 90 s each on 8 vCPUs (AMD EPYC, Intel Xeon).", "one route's r²SCAN+rVV10 relaxations and elastic bands in our DFT code, with starts and steps from PET-MAD, 3 runs (96 atoms): 721 to 2,352 s each on 8 vCPUs (AMD EPYC, Intel Xeon).", "a search for paths with PET-MAD, and its r²SCAN+rVV10 saddles in our DFT code, 2 runs (96 atoms): 824 to 1,189 s each on 16 vCPUs (Intel Xeon).", "r²SCAN+rVV10 single points in our DFT code, with a search for lower electronic states and Bader charges (96 atoms): 3,003 s on 8 vCPUs (Intel Xeon).", "the phases, bands and saddle relaxed again in r²SCAN, in our DFT code, with steps from PET-MAD (96 atoms): 1,674 s on 8 vCPUs (AMD EPYC).", "tighter r²SCAN relaxations of the phases in our DFT code (96 atoms): 718 s on 8 vCPUs (Intel Xeon).", "r²SCAN single points in our DFT code, with a search for lower electronic states (96 atoms): 759 s on 8 vCPUs (Intel Xeon).", "the phases, bands and saddle relaxed again in PBEsol, in our DFT code, with steps from PET-MAD (96 atoms): 2,830 s on 8 vCPUs (Intel Xeon).", "tighter PBEsol relaxations of the phases in our DFT code (96 atoms): 231 s on 8 vCPUs (Intel Xeon).", "PBEsol single points in our DFT code, with a search for lower electronic states (96 atoms): 263 s on 8 vCPUs (Intel Xeon).", "the phases, bands and saddle relaxed again in LDA, in our DFT code, with steps from PET-MAD (96 atoms): 1,755 s on 8 vCPUs (Intel Xeon).", "tighter LDA relaxations of the phases in our DFT code (96 atoms): 172 s on 8 vCPUs (Intel Xeon).", "LDA single points in our DFT code, with a search for lower electronic states (96 atoms): 178 s on 8 vCPUs (Intel Xeon).", "HSE06 single points in our DFT code, with a search for lower electronic states (96 atoms): 2,510 s on 16 vCPUs (AMD EPYC).", "r²SCAN+rVV10 single points in our DFT code, with a search for lower electronic states and Berry phases (96 atoms): 1,910 s on 8 vCPUs (Intel Xeon).", "r²SCAN single points in our DFT code, with a search for lower electronic states and Berry phases (96 atoms): 1,734 s on 8 vCPUs (Intel Xeon).", "PBEsol single points in our DFT code, with a search for lower electronic states and Berry phases (96 atoms): 581 s on 8 vCPUs (Intel Xeon).", "LDA single points in our DFT code, with a search for lower electronic states and Berry phases (96 atoms): 511 s on 8 vCPUs (Intel Xeon)."]}